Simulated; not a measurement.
{"formula": "La2Bi", "space_group": "I4/mmm", "property": "magnetic ordering temperature, exchange couplings and magnons", "method": {"name": "r²SCAN linear response, with a classical Monte Carlo", "program": "The DFT code and UppASD 6.0.2"}, "notes": ["The spins are turned slightly, with all the electrons free to relax, and the energy is mapped on E = −Σ J e·e over pairs of unit vectors, so a positive J favours parallel spins.", "The response is on a k-mesh of 512 points, with 72 empty bands and a smearing of 0.1 eV.", "The model leaves out anisotropy, which can hold a collinear order against a small gain.", "The Curie–Weiss temperature is much rougher than an ordering temperature, and can have the wrong sign where couplings compete.", "A coupling's neighbours are the number of such pairs that an atom of its first site has, on average.", "An element's sites are numbered as they come in the structure.", "The values leave out spin–orbit coupling.", "The remaining notes are on the crystal's structure and ground state.", "r²SCAN+rVV10 can give a metal moments that are too large, or that the real one lacks, and can choose the wrong order."], "caution": "Some of these results are doubtful; see the notes after them.", "values": {"curie_temperature_K": null, "mean_field_temperature_K": null, "curie_weiss_temperature_K": 195, "model_keeps_the_order": false, "magnon_bandwidth_meV": null, "mean_spins_with_what_they_induce_μB": {"La1": 0.2, "La2": 0.48}, "chief_couplings": [{"pair": "La1–La1", "distance_Å": 3.29, "neighbours": 4, "spins": "parallel", "J_meV": 4.4}, {"pair": "La1–La1", "distance_Å": 4.65, "neighbours": 4, "spins": "parallel", "J_meV": -3.5}, {"pair": "La1–La1", "distance_Å": 6.58, "neighbours": 4, "spins": "parallel", "J_meV": 0.7}, {"pair": "La1–La2", "distance_Å": 4.12, "neighbours": 4, "spins": "opposed", "J_meV": 0.31}, {"pair": "La2–La2", "distance_Å": 4.17, "neighbours": 4, "spins": "parallel", "J_meV": 11.3}, {"pair": "La2–La2", "distance_Å": 4.65, "neighbours": 4, "spins": "parallel", "J_meV": 3.9}, {"pair": "La2–La2", "distance_Å": 6.79, "neighbours": 1, "spins": "parallel", "J_meV": -1.0}]}, "structure": {"cell": {"a": 4.651, "c": 18.721}, "sites": [["La", "4c", 0, 0.5, 0], ["La", "4e", 0, 0, 0.1814], ["Bi", "4e", 0, 0, 0.3634]], "relaxed_in": "r²SCAN+rVV10", "starting_structure": "a calculated one from the Materials Project"}, "ground_state": {"method": "r²SCAN+rVV10", "program": "dft", "energy_above_hull_meV_per_atom": 0, "magnetic_order": "ferromagnetic", "kind_of_order_is_decided_in_this_method": false}, "notes_on_the_results": {"notes": ["No d or f shell in it has a moment of over 0.25 μB, so the model takes the atoms with the largest moments for its spins. Such moments needn't act as rigid spins, so its temperatures may be far off.", "In this calculation it is a metal.", "All of one atom's couplings add up to: La1 +4.77, La2 +54.6 meV. In such a sum each counts as positive where it favours this order. The model fades them out between 7 and 14 Å, and each sum is of the faded ones, though the chief couplings are given whole. In the model, parallel spins lie 1.9 meV per spin below this order, with the structure held.", "Cooled in UppASD, the model ends in a spiral or canted state, 3.0 meV per spin below this order. That gain is 16.6% of the cooled state's energy. In that state the La1–La1 pairs at 3.29 Å that are parallel in this order have a mean cosine of 0.00, and the La1–La1 pairs at 4.65 Å that are parallel in this order have a mean cosine of −1.00.", "In a classical Monte Carlo (UppASD) the cooled state orders at 131 K, against 224 K in mean field. Since that state isn't the collinear order that was calculated, neither of its temperatures is given as a value. Couplings from small turns may not hold so far from the calculated order, so they suggest only that turning some spins would lower it. Moments this small change their size as they turn, which the model leaves out, so the temperatures may be wrong by a factor of two or more. In a ferrimagnet the Curie–Weiss temperature describes only the susceptibility far above the transition, and says little about the transition itself.", "The remaining notes are on the crystal's structure and ground state.", "The magnetic order is undecided, since the lowest states are too close to rank with confidence."]}, "run_times": {"this_property": ["r²SCAN single point (6 atoms, 64 k-points, spin-polarised, light settings): 30 s on 4 vCPUs (Intel Xeon).", "r²SCAN single point with exchange couplings (6 atoms, 512 k-points, spin-polarised): 7.8 min on 16 vCPUs (AMD EPYC).", "UppASD, classical Heisenberg Monte Carlo temperature scan with the model's ground state (4 spins and 488 couplings per cell, supercells of some thousands of spins): 50 s on 16 vCPUs (Intel Xeon).", "Together these used 2.3 vCPU-hours."]}}